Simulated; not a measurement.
{"formula": "Tl2Np2O7", "space_group": "C2/m", "property": "magnetic ground state among collinear orders", "method": {"name": "r²SCAN+U (U = 1 eV on Np)", "program": "dft", "known_error": "Our tests don't give its error for the magnetic order of a compound of Np or Pu, and it can choose the wrong order, or give one to a crystal that really has none."}, "notes": ["The moments are spins alone, and a site's is that within a sphere whose radius is about 0.4 of its atom's shortest bond.", "A label such as O2 counts that element's sites, in the structure's order.", "The values with spin–orbit coupling rest on a further run, with no atom moved and the spins started along c. All the others leave it out. A small change in an actinide's spin doesn't show that the coupling matters little.", "The moments on neptunium are the spins alone, without the orbital moment, which opposes the spin and is usually as large or larger. The real moments on neptunium, and their order, may be quite different, or they may vanish.", "With spin–orbit coupling a gap in r²SCAN+U is usually too narrow, so it needn't be nearer the real one than the gap without."], "caution": "Some of these results are doubtful; see the notes after them.", "values": {"magnetic_order": "antiferromagnetic", "kind_of_order_is_decided_in_this_method": true, "net_moment_μB_per_formula_unit": 0.0, "site_moments_μB": {"Np": [0.87, -0.87], "O2": [0.04, -0.04], "O3": [0.04, -0.04]}, "with_spin_orbit": {"sizes_of_spin_moments_μB": {"Np": 0.81}}, "without_it_on_the_same_k_points": {"sizes_of_spin_moments_μB": {"Np": 0.87}}, "list_of_orders": [{"order": "the ground state's order (spins opposed in all of the Np–Np pairs at 3.58 Å, all at 4.25 Å, none at 4.36 Å and all at 6.50 Å)", "energy_meV_per_magnetic_atom": -7.0}, {"order": "spins opposed in all of the Np–Np pairs at 3.58 Å, all at 4.25 Å, none at 4.36 Å and none at 6.50 Å", "energy_meV_per_magnetic_atom": -6.9}, {"order": "spins opposed in half of the Np–Np pairs at 3.58 Å, all at 4.25 Å, all at 4.36 Å and none at 6.50 Å", "energy_meV_per_magnetic_atom": -5.5}, {"order": "spins opposed in half of the Np–Np pairs at 3.58 Å, all at 4.25 Å, all at 4.36 Å and all at 6.50 Å", "energy_meV_per_magnetic_atom": -5.5}, {"order": "parallel spins", "energy_meV_per_magnetic_atom": 0}]}, "structure": {"cell": {"a": 14.175, "b": 4.359, "c": 6.78, "beta": 111.61}, "sites": [["Tl", "4i", 0.3891, 0, 0.5568], ["Np", "4i", 0.1492, 0, 0.9964], ["O", "2a", 0, 0, 0], ["O", "4i", 0.1006, 0, 0.7071], ["O", "4i", 0.2008, 0, 0.2903], ["O", "4i", 0.3097, 0, 0.0039]], "relaxed_in": "r²SCAN+U (U = 1 eV on Np)", "starting_structure": "a calculated one, made by putting other elements into a structure from the Materials Project or the Crystallography Open Database and relaxing it with the learned potential PET-OMat"}, "ground_state": {"method": "r²SCAN+U", "program": "dft", "energy_above_hull_meV_per_atom": 28}, "notes_on_the_results": {"notes": ["By their coarse meshes of k-points, the list's energies can be several meV off.", "The crystal lies 28 meV per atom above another structure of this formula, one built by analogy with a form of K₂Np₂O₇, in space group Imma.", "Spins are opposed in all of the Np–Np pairs at 3.58 Å and in all at 4.25 Å. The spins form alternating (100) layers, 2.7 to 3.9 Å apart. The pairs that O bridges at over 140° are Np–O–Np at 4.25 Å (180°), all opposed; and Np–O–Np at 4.36 Å (150°), all parallel.", "This is the lowest state found from 13 collinear starts. The list's distances and energies, per Np, are from rougher runs with fewer k-points, on the structure relaxed from parallel spins. With the two compared states relaxed and with the full k-points, this state lies 7.0 meV per Np below parallel spins. The list leaves out further states, from −3.8 up.", "The electrons with a U may settle in several states, and this is the lowest that a search found in this cell."]}}